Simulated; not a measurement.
{"material": "amorphous HfAl₂O₅", "defect": "Cl in place of O", "method": "These results are calculated by density functional theory, in the hybrid HSE06 unless a key names another functional. The film is modelled by 6 periodic cells, with no surface, which were chosen from 8 for a low energy and a wide gap. First the learned potential PET-MAD-S 1.6 quenched them from the melt at about 70 K/ps, with springs to keep hot anions from pairing. r²SCAN then aged each by keeping whichever of over 100 local disturbances lowered it, and r²SCAN+rVV10 relaxed it to zero stress. Plain r²SCAN then relaxed its atoms once more. Each site is a random O atom of a cell. The film only relaxes about the defect, and isn't melted or annealed with it, so an impurity that was there during growth may be bonded otherwise. Our plane-wave PAW DFT code relaxed each charge at fixed volume and spin, first in r²SCAN (500 eV) from distorted starts and from the neighbouring charges' structures, and then in HSE06 (450 eV) from the best of those, at the k-point (¼, ¼, ¼), with Γ too for the band edges. Spin–orbit coupling and zero-point motion are left out. Charged cells have Kumagai and Oba's correction, and vertical levels that of Gake et al., both in our own code, with the film's dielectric constants from perturbation theory in r²SCAN, at Γ in one to three of its cells.", "known_error": "In our tests, mostly on vacancies, H and main-group guests in oxides and nitrides, a site's thermodynamic level in HSE06 moved by 0.05 eV in VASP at the same structures (root mean square), by 0.2 in a cell four times as large, and by 0.2 with 60% more starts, which moved a mean of six sites by 0.1. Most hardly moved, and a few by 1 eV or more. Those starts moved HSE06's vertical levels by 0.4 eV, and formation energies in both HSE06 and r²SCAN by 0.2, apart from two sites in Si₃N₄. Where we compared them, HSE06's gaps of such cells lay from about 1.5 eV under measured ones (SiO₂ and AlN) to about 1 over (Nb₂O₅), so whether a level near an edge is in a real film's gap isn't settled.", "check_against_measurements": "In HSE06, eleven vertical levels in amorphous oxides were 0.9 eV from measured absorption, photoemission and detrapping energies (root mean square), which misses our bar of 0.6, though an absorption also has the attraction that these leave out. The error in a change was 1.2 eV, against 2.1 for predicting none. HSE06's thermodynamic levels in two silicate glasses failed against redox potentials in melts: under 80% of pairs were in order, and changes were worse than predicting none. A melt compensates each charge and these cells don't, and the errors follow the defect's charge, by about 1 eV for each unit.", "definitions": "A level is the Fermi level at which two relaxed charges are equal in energy, whatever barrier lies between them. A vertical level keeps the atoms of its first charge, and has no attraction between electron and hole. Each method's edges are its own highest filled and lowest empty levels of the same cell with nothing added. They can be tail states, and they and the film's own traps can lie on the miscoordinated atoms that a fast quench leaves. U is the level at which a charge gains an electron less that at which it loses one. It is given only at sites where every carrier is on or beside the defect, so its mean needn't be the difference of the mean levels. A carrier counts as spread if under about half of it lies in a sphere of 15 atoms' volume. So small a cell can't hold a shallow, hydrogen-like state. A state with no unpaired electron is spin-restricted. Each method has its own state of each charge, which is the lowest that it found, except that one with a spread carrier has to be 0.7 eV lower to count, and one with a carrier trapped elsewhere 0.5 eV. Charges that weren't tried can be lower, as the film itself can trap further carriers. A bond is any contact within 0.45 Å of the covalent radii's sum that no third atom bridges at over 80°. Formation energies have the Fermi level at the method's own valence edge, and exchange atoms with Cl₂ molecules and O₂ molecules. They leave out what the glass itself gained, where undoing the defect shows a gain. An atom's spin or share is that in its Voronoi cell.", "charges_tried": ["+1", "0", "−1"], "site": "3 of 6", "place_angstrom": [3.3, 8.44, 0.77], "bonds_of_the_O_that_was_there_in_r2scan": "Al at 1.78, Al at 1.89, Hf at 2.19, Hf at 2.25 Å", "the_host_cells_atoms_by_number_of_bonds_in_r2scan": {"Al": {"4": 9, "5": 15, "6": 4}, "Hf": {"6": 4, "7": 8, "8": 2}, "O": {"2": 1, "3": 47, "4": 22}}, "structure_before_relaxing_made_from_the_r2scan_host": {"lattice_angstrom": [[10.481, 0.263, -0.038], [0.264, 10.59, -0.136], [-0.039, -0.135, 10.837]], "positions_angstrom": {"Al1": [2.54, 3.18, 4.39], "Al2": [7.61, 3.88, 3.61], "Al3": [4.09, 4.8, 6.17], "Al4": [2.14, 8.14, 10.09], "Al5": [4.67, 5.15, 3.28], "Al6": [9.76, 1.92, 10.57], "Al7": [1.59, 0.49, 8.94], "Al8": [3.72, 10.26, 3.5], "Al9": [9.7, 6.68, 6.04], "Al10": [6.31, 9.16, 2.06], "Al11": [3.95, 3.42, 10.56], "Al12": [9.69, 4.06, 1.84], "Al13": [10.24, 7.91, 8.89], "Al14": [7.59, 6.3, 1.47], "Al15": [4.96, 1.39, 8.42], "Al16": [0.6, 8.87, 3.81], "Al17": [2.54, 2.82, 7.79], "Al18": [7.03, 5.8, 5.54], "Al19": [2.71, 5.88, 8.88], "Al20": [3.35, 7.82, 2.44], "Al21": [9.65, 8.5, 0.91], "Al22": [8.26, 8.24, 3.76], "Al23": [1.1, 8.61, 6.72], "Al24": [0.82, 0.79, 4.53], "Al25": [1.73, 5.48, 1.15], "Al26": [1.81, 6.0, 4.28], "Al27": [3.59, 10.35, 6.35], "Al28": [10.05, 3.88, 5.13], "Hf29": [7.59, 8.49, 7.12], "Hf30": [4.67, 6.72, 10.85], "Hf31": [1.92, 1.95, 1.38], "Hf32": [9.55, 1.03, 7.12], "Hf33": [7.17, 3.52, 10.49], "Hf34": [4.58, 7.74, 7.24], "Hf35": [7.5, 0.05, 9.79], "Hf36": [8.48, 0.85, 2.29], "Hf37": [7.74, 6.49, 9.3], "Hf38": [5.11, 1.92, 2.23], "Hf39": [4.42, 10.18, 0.06], "Hf40": [10.28, 4.29, 8.42], "Hf41": [7.05, 3.12, 7.06], "Hf42": [6.4, 0.3, 5.38], "O43": [5.92, 7.19, 5.9], "O44": [7.96, 4.56, 1.71], "O45": [9.86, 8.2, 7.03], "O46": [2.31, 8.97, 3.36], "O47": [3.54, 5.99, 7.27], "O48": [9.78, 6.16, 9.02], "O49": [5.51, 3.45, 0.78], "O50": [1.46, 7.47, 8.39], "O51": [1.8, 4.37, 8.51], "O52": [10.19, 2.38, 1.48], "O53": [0.83, 7.2, 5.14], "O54": [5.82, 8.59, 0.39], "O55": [3.98, 3.45, 3.28], "O56": [5.61, 10.54, 9.31], "O57": [8.08, 6.46, 7.06], "O58": [5.83, 0.27, 1.38], "O59": [9.23, 0.88, 9.25], "O60": [10.29, 5.06, 6.48], "O61": [0.83, 10.07, 7.77], "O62": [8.57, 6.69, 4.64], "O63": [2.51, 3.87, 0.84], "O64": [0.13, 5.12, 1.5], "O65": [9.0, 2.91, 7.6], "O66": [8.76, 10.03, 0.68], "O67": [7.3, 4.57, 8.74], "O68": [1.02, 1.2, 10.51], "O69": [7.99, 1.82, 0.42], "O70": [9.35, 3.62, 10.21], "O71": [10.23, 0.31, 3.19], "O72": [5.78, 4.56, 6.37], "O73": [2.15, 6.3, 10.61], "O74": [7.14, 7.6, 2.54], "O75": [0.38, 8.28, 10.57], "O76": [5.58, 1.7, 6.75], "O77": [7.02, 2.29, 3.01], "O78": [7.91, 10.47, 7.52], "O79": [7.94, 1.5, 5.73], "O80": [4.77, 8.89, 3.0], "O81": [2.9, 8.75, 6.54], "O82": [3.98, 2.82, 8.86], "O83": [4.47, 6.33, 1.99], "O84": [0.94, 2.09, 8.15], "O85": [2.09, 6.49, 2.61], "O86": [7.81, 9.14, 5.25], "O87": [3.59, 5.64, 4.64], "O88": [0.47, 9.8, 5.34], "O89": [3.74, 1.65, 11.16], "O90": [6.23, 7.64, 8.49], "O91": [0.09, 1.95, 5.62], "O92": [8.02, 4.15, 5.43], "O93": [2.73, 9.84, 9.73], "O94": [4.16, 5.06, 9.86], "O95": [9.83, 8.37, 2.75], "O96": [8.5, 8.55, 9.11], "O97": [3.12, 0.86, 7.83], "O98": [5.28, 9.72, 6.41], "O99": [4.96, 0.77, 4.01], "O100": [6.61, 2.11, 9.07], "O101": [3.21, 0.46, 2.07], "O102": [6.57, 5.88, 0.04], "O103": [3.09, 3.32, 6.12], "O104": [1.64, 2.03, 3.42], "O105": [1.22, 4.37, 4.44], "O106": [2.6, 0.41, 5.05], "O107": [7.59, 10.04, 3.11], "O108": [8.67, 7.14, 0.4], "O109": [3.78, 7.56, 9.22], "O110": [6.33, 5.11, 3.8], "O111": [9.38, 3.67, 3.52], "Cl112": [3.3, 8.44, 0.77]}}, "gap_in_hse06_ev": 5.73, "gap_in_r2scan_ev": 4.53, "levels": [{"charges": "+1/0", "above_valence_edge_in_hse06_ev": 5.08, "below_conduction_edge_in_hse06_ev": 0.65, "above_valence_edge_in_r2scan_ev": 4.18, "notes_on_hse06": ["Here a carrier lies mainly on the film's atoms beyond the defect's first neighbours at charge 0, in a trap that the film has anyway or that the defect made."]}, {"charges": "0/−1", "above_valence_edge_in_hse06_ev": 3.84, "below_conduction_edge_in_hse06_ev": 1.89, "above_valence_edge_in_r2scan_ev": 3.08, "notes_on_hse06": ["Here a carrier lies mainly on the film's atoms beyond the defect's first neighbours at charge 0 and −1, in a trap that the film has anyway or that the defect made."]}, {"charges": "+1/−1", "above_valence_edge_in_hse06_ev": 4.46, "below_conduction_edge_in_hse06_ev": 1.27, "above_valence_edge_in_r2scan_ev": 3.63, "notes_on_hse06": ["Here a carrier lies mainly on the film's atoms beyond the defect's first neighbours at charge −1, in a trap that the film has anyway or that the defect made."]}], "states_in_hse06": [{"charge": "+1", "unpaired_electrons": 0, "lowest_of_the_charges_tried_at_fermi_levels": "below 4.46 eV", "formation_energy_in_hse06_ev": 0.97, "formation_energy_in_r2scan_ev": 1.8, "correction_included_in_hse06_ev": 0.17, "bonds_of_the_added_Cl": "Hf at 2.51 Å", "unpaired_electrons_tried_in_either_method": [0], "starts": {"HSE06": 1, "r²SCAN": 9}, "largest_force_ev_per_angstrom": 0.037, "relaxed_positions_of_atoms_that_moved_over_0.15_angstrom": {"Al1": [2.58, 2.98, 4.46], "Al11": [3.76, 3.3, 10.74], "Al12": [9.75, 4.22, 1.72], "Al16": [0.76, 8.47, 3.78], "Al19": [2.65, 5.94, 8.76], "Al23": [1.07, 8.79, 6.55], "Al24": [0.59, 0.77, 4.49], "Al25": [1.93, 5.27, 1.15], "Al26": [1.9, 5.85, 4.23], "Hf31": [1.78, 1.71, 1.43], "Hf32": [9.43, 1.14, 7.16], "Hf36": [8.24, 0.84, 2.27], "O45": [10.06, 8.12, 7.01], "O46": [2.49, 8.73, 3.56], "O50": [1.51, 7.3, 8.65], "O52": [10.2, 2.54, 1.42], "O53": [0.83, 7.04, 4.98], "O55": [4.06, 3.43, 3.45], "O61": [0.84, 10.19, 7.61], "O63": [2.52, 3.61, 1.18], "O64": [0.25, 5.17, 1.12], "O66": [8.55, 9.91, 0.62], "O67": [7.12, 4.57, 8.74], "O68": [0.98, 1.31, 10.41], "O71": [9.55, 0.96, 3.58], "O73": [3.14, 8.09, 11.58], "O75": [0.35, 8.06, 10.57], "O79": [7.84, 1.57, 5.86], "O82": [3.98, 3.04, 8.97], "O88": [0.51, 9.67, 5.07], "O89": [3.63, 1.53, 11.1], "O94": [3.08, 5.37, 10.54], "O101": [3.32, 0.45, 2.17], "O105": [1.34, 4.25, 4.44], "O111": [9.45, 4.05, 3.45], "Cl112": [0.94, 10.07, 1.63]}}, {"charge": "0", "unpaired_electrons": 1, "carriers": "some trapped elsewhere in the film", "formation_energy_in_hse06_ev": 6.05, "formation_energy_in_r2scan_ev": 5.97, "bonds_of_the_added_Cl": "Hf at 2.52 Å", "atoms_with_most_spin": [{"atom": "Hf33", "spin": 0.31, "from_the_added_atom_angstrom": 6.0, "bonds": "O at 2.06, O at 2.15, O at 2.17, O at 2.18, O at 2.21, O at 2.28, O at 2.29 Å"}, {"atom": "Hf37", "spin": 0.29, "from_the_added_atom_angstrom": 6.1, "bonds": "O at 2.06, O at 2.06, O at 2.18, O at 2.18, O at 2.22, O at 2.26, O at 2.29 Å"}], "other_minima": [{"uncorrected_energy_over_this_in_hse06_ev": 0.14, "unpaired_electrons": 1}], "unpaired_electrons_tried_in_either_method": [1], "starts": {"HSE06": 3, "r²SCAN": 13}, "largest_force_ev_per_angstrom": 0.027, "relaxed_positions_of_atoms_that_moved_over_0.15_angstrom": {"Al1": [2.57, 2.99, 4.45], "Al11": [3.79, 3.31, 10.74], "Al12": [9.77, 4.25, 1.71], "Al16": [0.75, 8.47, 3.77], "Al19": [2.63, 5.93, 8.76], "Al23": [1.05, 8.78, 6.54], "Al24": [0.59, 0.78, 4.48], "Al25": [1.94, 5.29, 1.15], "Al26": [1.89, 5.86, 4.23], "Hf31": [1.79, 1.73, 1.42], "Hf32": [9.42, 1.12, 7.15], "Hf36": [8.21, 0.84, 2.27], "O45": [10.05, 8.11, 7.02], "O46": [2.47, 8.75, 3.55], "O50": [1.48, 7.28, 8.64], "O52": [10.25, 2.59, 1.4], "O53": [0.83, 7.06, 4.99], "O55": [4.05, 3.44, 3.46], "O61": [0.84, 10.18, 7.6], "O63": [2.54, 3.63, 1.18], "O64": [0.27, 5.19, 1.1], "O66": [8.53, 9.91, 0.64], "O67": [6.98, 4.55, 8.64], "O68": [0.99, 1.31, 10.41], "O71": [9.55, 0.97, 3.55], "O72": [5.78, 4.56, 6.18], "O73": [3.12, 8.11, 11.58], "O75": [0.34, 8.05, 10.57], "O79": [7.84, 1.53, 5.84], "O82": [4.0, 3.04, 8.97], "O88": [0.49, 9.68, 5.06], "O89": [3.64, 1.54, 11.09], "O94": [3.08, 5.38, 10.54], "O101": [3.32, 0.46, 2.17], "O102": [6.38, 5.84, 0.06], "O105": [1.33, 4.25, 4.44], "O107": [7.47, 10.0, 3.19], "O110": [6.42, 5.19, 3.7], "O111": [9.47, 4.05, 3.44], "Cl112": [0.93, 10.08, 1.6]}}, {"charge": "−1", "unpaired_electrons": 0, "carriers": "some trapped elsewhere in the film", "lowest_of_the_charges_tried_at_fermi_levels": "above 4.46 eV", "formation_energy_in_hse06_ev": 9.88, "formation_energy_in_r2scan_ev": 9.05, "correction_included_in_hse06_ev": 0.09, "bonds_of_the_added_Cl": "Hf at 2.58, Al at 2.68 Å", "trapped_pairs": [{"what": "a pair of electrons", "mainly_on": [{"atom": "Al20", "share": 0.26, "from_the_added_atom_angstrom": 3.5, "bonds": "O at 1.79, O at 1.86, O at 1.91, O at 1.92 Å"}, {"atom": "Hf30", "share": 0.13, "from_the_added_atom_angstrom": 5.2, "bonds": "O at 2.01, O at 2.04, O at 2.06, O at 2.09, O at 2.11, O at 2.46 Å"}, {"atom": "Hf39", "share": 0.12, "from_the_added_atom_angstrom": 3.7, "bonds": "O at 2.06, O at 2.07, O at 2.10, O at 2.18, O at 2.25, O at 2.26 Å"}, {"atom": "Al4", "share": 0.1, "from_the_added_atom_angstrom": 3.2, "bonds": "O at 1.81, O at 1.82, O at 1.88, O at 1.94, O at 1.95 Å"}]}], "unpaired_electrons_tried_in_either_method": [0, 2], "starts": {"HSE06": 1, "r²SCAN": 22}, "largest_force_ev_per_angstrom": 0.018, "relaxed_positions_of_atoms_that_moved_over_0.15_angstrom": {"Al1": [2.57, 2.97, 4.44], "Al16": [0.81, 8.46, 3.85], "Al24": [0.65, 0.73, 4.48], "Al26": [1.9, 5.85, 4.24], "Hf36": [8.26, 0.84, 2.28], "O46": [2.51, 8.8, 3.5], "O52": [10.26, 2.58, 1.41], "O53": [0.85, 7.03, 5.05], "O66": [8.58, 9.94, 0.62], "O68": [1.03, 1.38, 10.39], "O71": [9.6, 0.88, 3.58], "O75": [0.33, 8.18, 10.46], "O79": [7.87, 1.56, 5.86], "O88": [0.58, 9.65, 5.15], "O105": [1.31, 4.24, 4.43], "O111": [9.39, 3.9, 3.54], "Cl112": [0.99, 10.15, 1.54]}}]}